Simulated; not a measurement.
{"formula": "Sr2ZnWO6", "space_group": "I4/m", "property": "elastic stiffness", "method": {"name": "r²SCAN, from the stresses under small strains with the atoms relaxed, at 0 K", "program": "dft", "known_error": "In our tests of r²SCAN on semiconductors and insulators without moments, the bulk modulus was typically 6% from the measured one (167 crystals), and the shear modulus 4%, mostly too high (57)."}, "notes": ["The values leave out spin–orbit coupling.", "The remaining notes are on the crystal's structure and ground state.", "In a wide-gap oxide of Ti, V, Nb, Ta, Mo or W, the gap in r²SCAN is typically 0 to 15% below the measured edge of absorption, by our tests."], "caution": "Some of these results are doubtful; see the notes after them.", "values": {"bulk_modulus_GPa": null, "shear_modulus_GPa": null, "young_modulus_GPa": null, "poisson_ratio": null, "elastically_stable": null, "elastic_constants_GPa": null, "density_g_per_cm3": 6.93}, "structure": {"cell": {"a": 5.575, "c": 8.031}, "sites": [["Sr", "4d", 0, 0.5, 0.25], ["Zn", "2a", 0, 0, 0], ["W", "2b", 0, 0, 0.5], ["O", "4e", 0, 0, 0.2608], ["O", "8h", 0.2187, 0.3024, 0]], "relaxed_in": "r²SCAN", "starting_structure": "a calculated one from the Materials Project"}, "ground_state": {"method": "r²SCAN", "program": "dft", "energy_above_hull_meV_per_atom": 0, "magnetic_order": "none"}, "notes_on_the_results": {"notes": ["A strain of about 1% moves atoms by up to 0.25 Å, too far for the stresses to be taken as linear in it, so there are no reliable elastic constants. The crystal is very soft along that motion, or unstable. Atoms of the site O2, counting that element's sites in the structure's order, move furthest, one of them roughly along [012], under the strain ε₃ = −1%, ε₄ = −1.5%, ε₆ = −1.5% (x along a and y in the plane of a and b).", "A linear fit to the stresses all the same gives, in GPa, C₁₁ = 243, C₁₂ = 78.0, C₁₃ = 135, C₃₃ = 186, C₄₄ = 45.5, C₆₆ = 39.7, C₁₆ = 6.6 (atoms relaxed under strains of about 1%, x along a and y in the plane of a and b). Hill's mean of those gives a bulk modulus of 152 GPa and a shear modulus of 44.4 GPa. These numbers may be far off, and don't count as results."]}, "run_times": {"this_property": ["r²SCAN relaxation in a fixed cell for the elastic constants, 4 runs (10 atoms, 144 k-points): from 11 s (6 steps) to 76 s (15 steps) on 16 vCPUs (AMD EPYC), summing to 2.6 min."]}}